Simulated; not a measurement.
{"material": "amorphous Zr₀.₇Si₀.₃O₁.₇₁N₀.₁₉ on 4H-SiC", "family": "amorphous insulators on GaN and silicon carbide", "design": {"channel": "4H-SiC", "host": "Zr", "guest": "Si", "share": 0.3, "nitrogen": 0.1}, "what": "one cell of amorphous Zr₀.₇Si₀.₃O₁.₇₁N₀.₁₉", "formula": "Zr25N6O63Si11", "method": "Quenched from the melt with the learned potential PET-MAD, which also gave the vibrations, and relaxed with its cell in r²SCAN (our DFT code). The gap with vibrations is from one snapshot, so its difference from the gap at rest is noisy. A gap is at Γ. It passes over one filled level for every 20 anions, and up to as many empty ones that are spread over fewer than ten atoms. The optical permittivity is from r²SCAN in VASP.", "check_against_measurements": {"summary": "Barriers for holes were compared with 18 photoemission values from three groups, mostly of simple oxides on GaN. A change of insulator within one group's values was 0.63 eV off, against 1.03 eV for predicting no change, but among the metal oxides alone it was hardly better than predicting no change. Barriers for electrons failed the same check (1.6 eV off, no better than no change), and oxynitrides, the interface's own dipole and the other properties are unchecked.", "properties": {"barrier for holes": {"bar": "missed, with an error in a change of 0.63 eV, where 0.5 was allowed and predicting no change gives 1.03", "least_change_taken_as_resolved": "0.65 eV"}}, "failed": {"barrier for electrons": "an error in a change of 1.63 eV, against a bar of 0.50 and 1.60 for predicting no change"}}, "known_limit": "Against 12 measured cases on GaN and SiC, ten of this method's conduction edges were within about 0.8 eV, as often high as low. MgO's was about 3 eV too low, and that of an oxide of Al and Ti 1.5 eV too high. So a change in the barrier for electrons between insulators was no better than predicting none.", "caveats": ["By our own rule, a cell is partly crystallised if its cations' strongest Bragg peak is over half a perfect crystal's. Glassy ones have 0.15 to 0.4 of it, and some lie between.", "The hybrid's gaps of these glasses can miss those of real films by about 2 eV either way. Silica's is 9.9 eV against a measured 8.9 (Afanas'ev and Stesmans, 2000), and MgO's barriers on GaN are 2.3 eV for holes and 0.1 for electrons, against a measured 1.2 and 2.8 (Supardan and colleagues, 2019)."], "quench_ps": 13.8, "partly_crystallised": false, "density_g_cm3": 4.234, "optical_permittivity_zz": 3.82, "gap_ev": {"r2scan": 3.966, "hse06": 4.797, "dielectric_dependent_pbe0": 5.659, "dielectric_dependent_pbe0_with_vibrations": 5.449}, "cations": {"Si": {"anions_around": 4.0, "median_bond_angstrom": 1.645}, "Zr": {"anions_around": 6.08, "median_bond_angstrom": 2.137}}, "largest_force_left_ev_angstrom": 0.034, "structure_from_learned_potential": {"lattice_angstrom": [[11.313, 0.0, 0.0], [0.0, 11.313, 0.0], [0.0, 0.0, 11.313]], "sites_fractional": [["O", 0.6628, 0.1135, 0.5043], ["Si", 0.8563, 0.3326, 0.6235], ["Zr", 0.5627, 0.0151, 0.6192], ["Zr", 0.656, 0.7603, 0.3553], ["Si", 0.1233, 0.2843, 0.2281], ["Si", 0.2067, 0.2062, 0.7111], ["O", 0.0469, 0.7007, 0.3833], ["O", 0.3143, 0.7965, 0.4658], ["O", 0.1994, 0.7511, 0.0085], ["N", 0.167, 0.148, 0.1804], ["O", 0.0713, 0.856, 0.203], ["O", 0.2862, 0.5038, 0.0587], ["O", 0.9442, 0.7339, 0.9259], ["Zr", 0.2077, 0.1492, 0.0009], ["O", 0.7181, 0.373, 0.6212], ["Zr", 0.1772, 0.435, 0.9298], ["Si", 0.3879, 0.5633, 0.7232], ["Zr", 0.4521, 0.9803, 0.1769], ["Si", 0.621, 0.932, 0.8577], ["Zr", 0.1309, 0.0049, 0.2784], ["O", 0.8967, 0.5121, 0.3992], ["O", 0.2126, 0.6721, 0.2527], ["O", 0.6704, 0.382, 0.3815], ["O", 0.4866, 0.6007, 0.0326], ["N", 0.0767, 0.2562, 0.9341], ["Si", 0.164, 0.6885, 0.71], ["Zr", 0.0755, 0.8462, 0.9227], ["O", 0.1656, 0.8116, 0.7768], ["O", 0.9388, 0.947, 0.8124], ["Zr", 0.5768, 0.372, 0.7186], ["O", 0.6085, 0.8519, 0.5768], ["O", 0.7762, 0.9609, 0.3465], ["O", 0.3766, 0.0519, 0.0264], ["O", 0.5424, 0.2018, 0.735], ["O", 0.02, 0.053, 0.3973], ["Zr", 0.9478, 0.3433, 0.0544], ["O", 0.7176, 0.571, 0.7588], ["Zr", 0.4661, 0.145, 0.8973], ["Zr", 0.9327, 0.637, 0.519], ["O", 0.6507, 0.602, 0.2659], ["O", 0.3287, 0.515, 0.8416], ["O", 0.3051, 0.9666, 0.3151], ["N", 0.7584, 0.7881, 0.2017], ["Zr", 0.5322, 0.4916, 0.3596], ["Zr", 0.84, 0.366, 0.3294], ["O", 0.1627, 0.3503, 0.7411], ["O", 0.0962, 0.7033, 0.5834], ["O", 0.4866, 0.4189, 0.2054], ["O", 0.2949, 0.6495, 0.6529], ["Zr", 0.6039, 0.6221, 0.9045], ["O", 0.296, 0.1507, 0.8096], ["O", 0.5634, 0.4335, 0.8832], ["O", 0.422, 0.8145, 0.1345], ["O", 0.8761, 0.2613, 0.4936], ["O", 0.508, 0.8725, 0.3484], ["Zr", 0.8944, 0.5997, 0.8296], ["O", 0.7321, 0.2065, 0.2544], ["Zr", 0.5885, 0.2112, 0.3695], ["Zr", 0.8047, 0.6208, 0.1507], ["O", 0.2682, 0.2257, 0.5847], ["O", 0.8722, 0.9662, 0.5915], ["O", 0.4763, 0.1324, 0.272], ["Zr", 0.8573, 0.0718, 0.4605], ["O", 0.978, 0.2769, 0.2452], ["O", 0.4293, 0.4485, 0.6433], ["N", 0.8556, 0.7388, 0.6884], ["O", 0.0878, 0.1303, 0.7095], ["O", 0.4667, 0.3262, 0.4399], ["O", 0.5777, 0.6271, 0.4828], ["O", 0.631, 0.0445, 0.9448], ["Si", 0.0721, 0.7172, 0.2413], ["Zr", 0.7098, 0.1482, 0.082], ["Zr", 0.9701, 0.1359, 0.8418], ["O", 0.7204, 0.9466, 0.7529], ["O", 0.3519, 0.5322, 0.4096], ["O", 0.6216, 0.8005, 0.9042], ["O", 0.5069, 0.6445, 0.7412], ["O", 0.8227, 0.4325, 0.1604], ["N", 0.1006, 0.5703, 0.7775], ["O", 0.0949, 0.0201, 0.9563], ["O", 0.9826, 0.4769, 0.9473], ["O", 0.6313, 0.9893, 0.1655], ["O", 0.3279, 0.2959, 0.9709], ["Zr", 0.2977, 0.3617, 0.478], ["Si", 0.388, 0.9086, 0.4208], ["Si", 0.8541, 0.8887, 0.7117], ["Zr", 0.4496, 0.4149, 0.0365], ["O", 0.7634, 0.5958, 0.9812], ["O", 0.5572, 0.2422, 0.0212], ["O", 0.8412, 0.2153, 0.9822], ["O", 0.4191, 0.0042, 0.5223], ["N", 0.9412, 0.4604, 0.6435], ["O", 0.7836, 0.7171, 0.472], ["Zr", 0.3212, 0.6777, 0.0987], ["Si", 0.7646, 0.9354, 0.2029], ["O", 0.8731, 0.2382, 0.7296], ["O", 0.1958, 0.3248, 0.3426], ["Si", 0.0897, 0.4593, 0.6725], ["O", 0.1643, 0.4796, 0.5473], ["Zr", 0.665, 0.6913, 0.6254], ["Zr", 0.2247, 0.6511, 0.4496], ["O", 0.1195, 0.3795, 0.1193], ["O", 0.4992, 0.9756, 0.7899], ["O", 0.8422, 0.0185, 0.1187], ["O", 0.9806, 0.6395, 0.1679]]}, "structure_after_r2scan": {"lattice_angstrom": [[10.968, 0.181, -0.323], [0.181, 11.333, 0.156], [-0.323, 0.156, 11.632]], "sites_fractional": [["O", 0.655, 0.1015, 0.5113], ["Si", 0.8418, 0.3294, 0.6063], ["Zr", 0.5496, 0.0041, 0.6154], ["Zr", 0.6566, 0.7567, 0.3657], ["Si", 0.1418, 0.2682, 0.2333], ["Si", 0.2003, 0.2072, 0.7134], ["O", 0.0555, 0.6728, 0.364], ["O", 0.3115, 0.7983, 0.4579], ["O", 0.2396, 0.7851, 0.9982], ["N", 0.1645, 0.1319, 0.1825], ["O", 0.0729, 0.8311, 0.1882], ["O", 0.2794, 0.5203, 0.0392], ["O", 0.978, 0.7427, 0.9405], ["Zr", 0.2095, 0.167, 0.0139], ["O", 0.7018, 0.3824, 0.5996], ["Zr", 0.179, 0.444, 0.9145], ["Si", 0.3856, 0.5661, 0.7184], ["Zr", 0.4467, 0.9782, 0.1791], ["Si", 0.6129, 0.9485, 0.8586], ["Zr", 0.0668, 0.9968, 0.2411], ["O", 0.8715, 0.517, 0.3438], ["O", 0.2287, 0.6589, 0.2433], ["O", 0.665, 0.3734, 0.3599], ["O", 0.4947, 0.6087, 0.0297], ["N", 0.0704, 0.2678, 0.9238], ["Si", 0.1433, 0.6891, 0.694], ["Zr", 0.0961, 0.8625, 0.9128], ["O", 0.1487, 0.8088, 0.7608], ["O", 0.9335, 0.9591, 0.8256], ["Zr", 0.5966, 0.3954, 0.7343], ["O", 0.6018, 0.8428, 0.5911], ["O", 0.7647, 0.9406, 0.3652], ["O", 0.3809, 0.063, 0.0306], ["O", 0.5508, 0.2351, 0.767], ["O", 0.0086, 0.0338, 0.3913], ["Zr", 0.9603, 0.3429, 0.0542], ["O", 0.7261, 0.5529, 0.7702], ["Zr", 0.4643, 0.1635, 0.8992], ["Zr", 0.9371, 0.601, 0.4805], ["O", 0.6382, 0.6075, 0.2699], ["O", 0.3275, 0.5205, 0.8323], ["O", 0.2996, 0.9589, 0.292], ["N", 0.7772, 0.7766, 0.2231], ["Zr", 0.5286, 0.4953, 0.3624], ["Zr", 0.835, 0.3457, 0.3106], ["O", 0.1581, 0.3516, 0.735], ["O", 0.075, 0.7025, 0.5662], ["O", 0.4651, 0.4468, 0.2058], ["O", 0.2829, 0.6523, 0.6464], ["Zr", 0.6076, 0.6332, 0.9072], ["O", 0.2906, 0.1565, 0.8187], ["O", 0.573, 0.4476, 0.8997], ["O", 0.4515, 0.8079, 0.1494], ["O", 0.8618, 0.2482, 0.4889], ["O", 0.5114, 0.8769, 0.3576], ["Zr", 0.8993, 0.6221, 0.8529], ["O", 0.7434, 0.1872, 0.2686], ["Zr", 0.5876, 0.2059, 0.3747], ["Zr", 0.8028, 0.6088, 0.1709], ["O", 0.2679, 0.2233, 0.5953], ["O", 0.873, 0.9614, 0.6056], ["O", 0.4855, 0.1301, 0.2652], ["Zr", 0.8537, 0.0579, 0.4679], ["O", 0.9925, 0.2842, 0.2426], ["O", 0.4316, 0.4506, 0.6479], ["N", 0.8256, 0.7545, 0.7309], ["O", 0.0771, 0.1356, 0.7114], ["O", 0.4694, 0.3217, 0.4426], ["O", 0.5794, 0.6294, 0.4798], ["O", 0.6324, 0.0534, 0.9493], ["Si", 0.0816, 0.6933, 0.2264], ["Zr", 0.7096, 0.1491, 0.0912], ["Zr", 0.9635, 0.1471, 0.8424], ["O", 0.7093, 0.97, 0.7562], ["O", 0.3511, 0.5266, 0.4217], ["O", 0.6097, 0.815, 0.901], ["O", 0.5098, 0.6418, 0.7382], ["O", 0.8081, 0.4096, 0.1442], ["N", 0.0831, 0.5683, 0.76], ["O", 0.1014, 0.034, 0.9618], ["O", 0.9945, 0.4842, 0.9552], ["O", 0.6489, 0.9862, 0.163], ["O", 0.3353, 0.3059, 0.9649], ["Zr", 0.3025, 0.3572, 0.4893], ["Si", 0.3776, 0.9114, 0.4077], ["Si", 0.8426, 0.9012, 0.7286], ["Zr", 0.4546, 0.4255, 0.038], ["O", 0.7718, 0.6177, 0.9926], ["O", 0.5649, 0.252, 0.0388], ["O", 0.8501, 0.2044, 0.9983], ["O", 0.4038, 0.0056, 0.5087], ["N", 0.9374, 0.447, 0.5992], ["O", 0.7934, 0.7026, 0.4949], ["Zr", 0.3388, 0.6843, 0.1019], ["Si", 0.7762, 0.9241, 0.2243], ["O", 0.857, 0.2517, 0.7264], ["O", 0.2117, 0.3105, 0.3477], ["Si", 0.0811, 0.4569, 0.6592], ["O", 0.1597, 0.4809, 0.5425], ["Zr", 0.6741, 0.682, 0.635], ["Zr", 0.2284, 0.652, 0.4514], ["O", 0.1503, 0.3471, 0.1133], ["O", 0.4888, 0.0009, 0.7855], ["O", 0.8815, 0.005, 0.1715], ["O", 0.9869, 0.6125, 0.1586]]}, "run_times": ["r²SCAN and HSE06 on the channel's crystal in our DFT code (8 atoms): 8 s on 16 vCPUs (Intel Xeon).", "melt, quench and vibrations of the glass with PET-MAD, 6 runs (105 atoms): 953 to 1,936 s each on 4 vCPUs (AMD EPYC, Intel Xeon).", "r²SCAN relaxation of the glass in our DFT code, 6 runs (105 atoms): 197 to 907 s each on 16 vCPUs (AMD EPYC, Intel Xeon).", "levels of the glass in our DFT code, once with HSE06 and twice with dielectric-dependent PBE0, 6 runs (105 atoms): 199 to 550 s each on 16 vCPUs (AMD EPYC, Intel Xeon).", "melt and quench of the insulator on the channel with PET-MAD, 10 runs (278 atoms): 1,479 to 4,851 s each on 16 vCPUs (AMD EPYC).", "r²SCAN relaxation of the stack in our DFT code, 10 runs (374 atoms): 189 to 527 s each on 16 vCPUs (AMD EPYC, Intel Xeon)."]}